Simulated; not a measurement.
{"formula": "Ge2V2O7", "space_group": "C2/c", "property": "band gap", "method": {"name": "HSE06, without phonons or spin–orbit coupling", "program": "dft", "known_error": "In our tests on seven magnetic oxides of Ti or V, HSE06's gap was 0.9 to 2.2 eV wider than the measured one."}, "notes": ["Excitations within a partly filled d shell can absorb light far below this gap.", "Coordinates of k are in the reciprocal axes of the conventional cell.", "The remaining notes are on the crystal's structure and ground state.", "r²SCAN+U can choose the wrong magnetic order, or give one to a crystal that really has none."], "values": {"band_gap_eV": 3.47, "gap_type": "direct", "valence_top_at": "zone-boundary point k = (0.5, 0.5, −0.5)", "conduction_bottom_at": "zone-boundary point k = (0.5, 0.5, −0.5)", "least_direct_gap_eV": 3.47, "sizes_of_the_largest_moments_within_atomic_spheres_μB": {"V": 1.46}}, "structure": {"cell": {"a": 7.238, "b": 8.256, "c": 9.985, "beta": 110.05}, "sites": [["Ge", "8f", 0.1966, -0.0024, 0.2058], ["V", "8f", 0.0529, 0.3268, 0.9795], ["O", "4e", 0, 0.0752, 0.25], ["O", "8f", 0.099, 0.4776, 0.1354], ["O", "8f", 0.1482, 0.1833, 0.6152], ["O", "8f", 0.245, 0.1518, 0.099]], "relaxed_in": "r²SCAN+U (U = 1 eV on V)", "starting_structure": "a calculated one from the Materials Project"}, "ground_state": {"method": "r²SCAN+U", "program": "dft", "energy_above_hull_meV_per_atom": 58, "band_gap_eV": 1.96, "magnetic_order": "antiferromagnetic"}, "run_times": {"this_property": ["HSE06 single point with band energies (22 atoms, 30 k-points, bands at 1 k-point, spin-polarised): 74 s on 16 vCPUs (AMD EPYC)."]}}